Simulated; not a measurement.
{"formula": "Pd4PtIn5", "space_group": "P4/mmm", "property": "orbital make-up of the electronic states", "method": {"name": "r²SCAN, with Löwdin's projections of the states", "program": "our DFT code", "known_error": "In our tests on 61 crystals, our DFT code and VASP agreed within 0.05 eV on a centre and 1 point on a share nine times in ten, but another choice of orbitals often changes a share by 10 to 60% of itself, and typically moves a centre by 0.1 eV, or by 0.3 for an early metal's d and 0.7 for a metal's p."}, "notes": ["Our DFT code projects the states on free atoms' orbitals, made orthogonal by Löwdin's method, and our own script averages over energy, so counts and shares are approximate.", "A shell's centre is the mean energy of the middle 80% of its filled states, over all its element's atoms, and its marks are the means around their 10% and 90% points. Its count includes its share of the bonds, so a formally empty shell has one too.", "Energies are from the Fermi level, and states are counted down to −12 eV, or −17 for In 5s and In 5p. A shell may have gaps between its marks, so its centre is a mean and needn't be a level. Weight in a distant band can pull a mark far out, and the centre too.", "Densities of states are of both spins, and are converged to about 5%, except beside narrow peaks and in dips. Those at the Fermi level are averaged over about 0.1 eV, so beside a steep edge they take in its tail.", "The rest of the states lies in shells that aren't named, such as most elements' outer s, or in no orbital, as between the atoms. Most metals' empty p shells aren't projected on, so their neighbours' counts and shares take in part of that weight.", "These states are calculated without spin–orbit coupling, which would split In 5p and Pt 5d."], "values": {"filled_shells": {"Pd 4d": {"electrons_per_atom": 9.4, "centre_eV": -3.35, "lower_mark_eV": -4.9, "upper_mark_eV": -2.0}, "Pt 5d": {"electrons_per_atom": 9.1, "centre_eV": -3.44, "lower_mark_eV": -5.3, "upper_mark_eV": -1.7}, "In 5s": {"electrons_per_atom": 1.0, "centre_eV": -6.89, "lower_mark_eV": -9.2, "upper_mark_eV": -2.5}, "In 5p": {"electrons_per_atom": 2.1, "centre_eV": -4.07, "lower_mark_eV": -7.9, "upper_mark_eV": -0.7}}, "states_at_the_fermi_level_per_eV_per_atom": 0.31, "mean_states_per_eV_per_atom_in_ranges_from_the_fermi_level": {"−1.5 to 0 eV": 0.42, "−0.3 to 0 eV": 0.33, "0 to 0.3 eV": 0.3, "0 to 1.5 eV": 0.25}, "shares_at_the_fermi_level_percent": {"In 5p": 44, "Pd 4d": 25, "In 5s": 14, "Pt 5d": 9, "the rest": 9}, "states_at_the_fermi_level_per_eV_per_atom_of_its_element": {"Pd 4d": 0.2, "Pt 5d": 0.27, "In 5s": 0.085, "In 5p": 0.27}}, "structure": {"cell": {"a": 3.275, "c": 16.304}, "sites": [["Pd", "2g", 0, 0, 0.2008], ["Pd", "2g", 0, 0, 0.4001], ["Pt", "1a", 0, 0, 0], ["In", "1d", 0.5, 0.5, 0.5], ["In", "2h", 0.5, 0.5, 0.1004], ["In", "2h", 0.5, 0.5, 0.3007]], "relaxed_in": "r²SCAN", "starting_structure": "a calculated one from the Alexandria database"}, "ground_state": {"method": "r²SCAN", "program": "our DFT code", "energy_above_hull_meV_per_atom": 43, "magnetic_order": "none"}, "notes_on_the_results": {"notes": ["Within 1.5 eV of the Fermi level the density of states, per eV and atom and averaged over about 0.1 eV, is highest (0.65) at −1.15 eV. It stays above half of that from −1.33 to −0.12 eV. Within 1.5 eV of the Fermi level it is lowest (0.20) at +0.95 eV."]}, "run_times": {"this_property": ["Our DFT code, r²SCAN single point with density of states (10 atoms, 363 k-points, 1,600-point k-mesh for the density of states): 20 s on 16 vCPUs (AMD EPYC)."]}}